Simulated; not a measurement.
{"formula": "CoCl2·2H2O", "space_group": "C2/m", "property": "electronic permittivity and Born charges", "method": {"name": "HSE06 perturbation theory, with the ions held, on the structure from r²SCAN+U+rVV10 (U = 2.3 eV on Co), in its magnetic order", "program": "dft", "known_error": "In our tests of HSE06 on 15 magnetic insulators, beside four in which it gave no value or didn't finish, the electronic permittivity was typically 6% from the measured one, and no crystal's mean error was much over 10%, except in two compounds of Eu, whose values were 20 and 51% too high, but no tested crystal was molecular or hydrogen-bonded or was made of layers or chains."}, "notes": ["The indices and the reflectance, at normal incidence, hold well below the gap and above the vibrations, and the polarisability is by Clausius and Mossotti's relation. A single permittivity is a mean over directions, and the single index and the reflectance follow from the mean electronic permittivity. The principal indices are listed lowest first, and the birefringence is their spread.", "Tensors have x along a and y in the plane of a and b, and a Born tensor is that of the atom at its site's listed position, with a row for each direction of the field.", "The structure's stability wasn't tested in HSE06.", "The remaining notes are on the crystal's structure and ground state.", "In our tests on oxides, the gap in r²SCAN with a U missed measured ones by 0.5 eV on average, and was about as often too wide as too narrow.", "r²SCAN+U+rVV10 can choose the wrong magnetic order, or give one to a crystal that really has none."], "structure": {"cell": {"a": 7.231, "b": 8.457, "c": 3.51, "beta": 97.61}, "sites": [["Co", "2a", 0, 0, 0], ["O", "4g", 0, 0.2395, 0], ["H", "8j", 0.09, 0.3074, 0.1532], ["Cl", "4i", 0.2419, 0, 0.5619]], "relaxed_in": "r²SCAN+U+rVV10 (U = 2.3 eV on Co)", "starting_structure": "a measured one from the Crystallography Open Database"}, "values": {"electronic_permittivity": 2.84, "refractive_index": 1.68, "principal_refractive_indices": [1.645, 1.668, 1.739], "birefringence": 0.094, "reflectance_below_the_gap": 0.065, "electronic_polarisability_Å3_per_formula_unit": 9.65, "electronic_permittivity_tensor": [[2.85, 0, 0.11], [0, 2.71, 0], [0.11, 0, 2.96]], "born_charges_e": [{"site": "Co", "mean": 2.12, "tensor": [[1.89, 0, -0.19], [0, 2.07, 0], [-0.13, 0, 2.39]]}, {"site": "O", "mean": -1.17, "tensor": [[-1.04, 0, -0.19], [0, -1.47, 0], [-0.18, 0, -1.01]]}, {"site": "H", "mean": 0.61, "tensor": [[0.64, 0.35, 0.2], [0.35, 0.63, 0.28], [0.18, 0.23, 0.55]]}, {"site": "Cl", "mean": -1.1, "tensor": [[-1.19, 0, -0.12], [0, -0.83, 0], [-0.12, 0, -1.29]]}]}, "measured": ["Measured: refractive index 1.62."], "ground_state": {"method": "r²SCAN+U+rVV10", "program": "dft", "energy_above_hull_meV_per_atom": 2, "magnetic_order": "antiferromagnetic"}, "run_times": {"this_property": ["HSE06 single point (18 atoms, 12 k-points, spin-polarised): 15 s on 16 vCPUs (Intel Xeon).", "HSE06 DFPT permittivity and Born charges with their ground state (18 atoms, 12 k-points, further k-points of its own for the field's response, spin-polarised): 4.8 min on 16 vCPUs (Intel Xeon).", "Together these used 80 vCPU-minutes."]}}